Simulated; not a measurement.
{"formula": "Ca3Ce2NpN6", "space_group": "C2/m", "property": "a calculation that gave no result", "of": {"calculation": "a calculation of field gradients", "settings": {"element": "N", "spin_orbit": false}}, "method": {"name": "a calculation of field gradients, for the crystal as relaxed in r²SCAN", "program": "dft"}, "notes": ["The remaining notes are on the crystal's structure and ground state.", "A partly filled 5f shell has several states in r²SCAN, and a calculation can end in one that is up to 0.1 eV per atom above the lowest, with another gap and another ranking of the magnetic orders.", "The ground state's moments on neptunium are the spins alone, without the orbital moments that spin–orbit coupling brings. The real moments on neptunium, and their order, may be quite different, or they may vanish.", "r²SCAN puts the filled 5f levels of neptunium too high and the empty ones too low, so the real gap may be much wider than r²SCAN's.", "r²SCAN can choose the wrong magnetic order, or give one to a crystal that really has none."], "caution": "The crystal's structure or ground state is in some doubt; see the notes after the results.", "structure": {"cell": {"a": 6.155, "b": 10.661, "c": 6.053, "beta": 109.81}, "sites": [["Ca", "2a", 0, 0, 0], ["Ca", "4g", 0, 0.3334, 0], ["Ce", "4h", 0, 0.1667, 0.5], ["Np", "2d", 0, 0.5, 0.5], ["N", "4i", 0.2455, 0, 0.7202], ["N", "8j", 0.2378, 0.336, 0.7212]], "relaxed_in": "r²SCAN", "starting_structure": "a calculated one from the Alexandria database"}, "ground_state": {"method": "r²SCAN", "program": "dft", "energy_above_hull_meV_per_atom": 0, "magnetic_order": "ferromagnetic", "kind_of_order_is_decided_in_this_method": false}, "notes_on_the_results": {"notes": ["The electrons settled in another state when they were calculated again.", "The remaining notes are on the crystal's structure and ground state.", "The magnetic order is undecided, since the lowest states are too close to rank with confidence."]}, "run_times": {"this_calculation": ["r²SCAN single point with electric field gradients, 3 runs (12 atoms, 240 k-points, spin-polarised): 60 to 81 s each on 16 vCPUs (Intel Xeon), summing to 3.7 min."]}}